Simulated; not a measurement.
{"formula": "AgBiS2", "space_group": "R-3m", "property": "self-trapping of a carrier as a small polaron", "of": {"carrier": "hole"}, "method": {"name": "r²SCAN supercell at one k-point, searched from several distortions in PBEsol, with the carrier's self-interaction avoided by taking its energy from an orbital of the distorted, neutral cell and its forces from a run with a twentieth of it", "program": "VASP 6.6.1, with our DFT code for the permittivities", "known_error": "In 34 cases in oxides and halides, of which only three were free holes, it agreed with measurement on whether a carrier traps itself."}, "notes": ["A starting distortion around a single atom was calculated for S, Ag and Bi.", "The values leave out spin–orbit coupling.", "The remaining notes are on the crystal's structure and ground state.", "A measured crystal that otherwise matches it is reported with a distortion to a lower symmetry, which the calculated one lacks.", "A real form can lie above another if it is made at high pressure or temperature. DFT can also misrank two forms, as r²SCAN puts rutile above anatase, and hcp Co above bcc.", "r²SCAN puts Cu's and Ag's filled d levels too high, so such a compound's gap is typically 0.6 to 1.1 eV too narrow, and can close.", "With spin–orbit coupling a gap in r²SCAN is usually too narrow, so it needn't be nearer the real one than the gap without."], "structure": {"cell": {"a": 4.027, "c": 19.014}, "sites": [["Ag", "3a", 0, 0, 0], ["Bi", "3b", 0, 0, 0.5], ["S", "6c", 0, 0, 0.2524]], "relaxed_in": "r²SCAN", "starting_structure": "a measured one from the Crystallography Open Database"}, "values": {"trapping_energy_eV": 0.0}, "ground_state": {"method": "r²SCAN", "program": "our DFT code", "energy_above_hull_meV_per_atom": 10, "magnetic_order": "none"}, "notes_on_the_results": {"notes": ["The supercell has 48 atoms, and its images lie 10.5 Å apart. In that cell, at one mean-value k-point, away from Γ, VASP relaxed five starting distortions with PBEsol, in which none bound the hole, and then the likeliest of them with r²SCAN. In r²SCAN, at that k-point, the undistorted cell's highest filled orbital is 46% on S, 39% on Ag and 15% on Bi, counting only what lies within spheres about the atoms.", "No self-trapped hole was found. From the likeliest starting structure it spread too far to count as localised in both functionals, even when the forces that it exerts on the atoms were artificially increased. So the trapping energy is given as 0. A large polaron, wider than the cell, isn't ruled out.", "The remaining notes are on the crystal's structure and ground state.", "The crystal's relaxation began in space group P-3m1 with 12 atoms in the primitive cell, and ended within 0.03 Å of the higher symmetry of space group R-3m.", "The crystal lies 10 meV per atom above another structure of this formula, one from our own calculations in space group P3_121."]}, "run_times": {"this_property": ["Our DFT code, r²SCAN single point (4 atoms, 108 k-points): 5 s on 4 vCPUs (AMD EPYC).", "Our DFT code, r²SCAN DFPT Γ-point phonons, permittivity and Born charges with their ground state (4 atoms, 196 k-points, 784-point k-mesh for the density and further k-points of its own for the field's response): 71 s on 4 vCPUs (AMD EPYC).", "Our DFT code, r²SCAN DFPT Γ-point phonons with their ground state (4 atoms, 864 k-points): 16 s on 16 vCPUs (AMD EPYC)."]}}